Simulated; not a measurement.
{"formula": "Gd5Au2Sb", "space_group": "I4/mcm", "property": "plasma frequency and Fermi velocity", "method": {"name": "r²SCAN", "program": "The DFT code and BoltzTraP2 26.3.1", "known_error": "In our tests on 28 metals, its plasma frequencies missed the measured ones by 13% in the median and were mostly too high, most of all in the magnets Fe and FeSn, at 1.7 and 2.6 times the measured."}, "notes": ["BoltzTraP2 interpolated the bands from 330 irreducible k-points. The sums over the Fermi surface are at 300 K, without spin–orbit coupling. The plasma frequency is Drude's, unscreened. All electrons are taken to have one mean free path λ, which isn't calculated. Correlations that make electrons heavier are left out.", "These are the figures of the magnetic order that is given, and can change much with that order.", "The remaining notes are on the crystal's structure and ground state.", "r²SCAN can choose the wrong magnetic order in a metal."], "structure": {"cell": {"a": 7.901, "c": 13.987}, "sites": [["Gd", "4c", 0, 0, 0], ["Gd", "16l", 0.1624, 0.6624, 0.1447], ["Au", "8h", 0.3691, 0.8691, 0], ["Sb", "4a", 0, 0, 0.25]], "relaxed_in": "r²SCAN", "starting_structure": "a calculated one from the Open Quantum Materials Database"}, "values": {"plasma_frequency_eV": 2.18, "rms_fermi_velocity_1e5_m_per_s": 2.35, "resistivity_times_mean_free_path_1e-16_ohm_m2": 27.4, "lowest_plasma_frequency_eV": 1.65, "highest_plasma_frequency_eV": 2.4, "resistivity_times_mean_free_path_along_best_axis_1e-16_ohm_m2": 23.9, "resistivity_times_mean_free_path_along_worst_axis_1e-16_ohm_m2": 38.4, "spin_polarisation_of_current_percent": 2}, "ground_state": {"method": "r²SCAN", "program": "dft", "energy_above_hull_meV_per_atom": 12, "magnetic_order": "ferromagnetic"}, "notes_on_the_results": {"notes": ["The plasma frequency is 2.40 eV in the ab plane and 1.65 along c, with a root mean square of 2.18.", "The resistivity times λ is 23.9 × 10⁻¹⁶ Ω m² in the ab plane and 38.4 along c, with a harmonic mean of 27.4.", "The mean plasma frequency is 1.55 eV for the majority spin and 1.53 eV for the minority spin, which add in squares. In these sums the two spins have 0.61 and 0.29 states per eV and atom, with root-mean-square velocities of 2.03 and 2.92 × 10⁵ m/s. With one relaxation time, the current's spin polarisation is 2%, in favour of the majority spin."]}, "run_times": {"this_property": ["r²SCAN single point with band energies, 11 runs (16 atoms, 200 k-points, spin-polarised): from 47 s (bands at 27 k-points) to 2.3 min (bands at 148 k-points) on 16 vCPUs, summing to 19 min.", "BoltzTraP2, band interpolation and Boltzmann transport, 4 runs (16 atoms, 21 bands): from 4 s (27 irreducible k-points) to 5 s (330 irreducible k-points) on 4 vCPUs, summing to 18 s.", "Together these used 5.0 vCPU-hours."]}}